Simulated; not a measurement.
{"material": "amorphous Si₁O₁.₂₂N₀.₅₂ on monolayer MoSe₂", "family": "amorphous insulators on monolayer channels", "design": {"channel": "MoSe2", "host": "Si", "guest": "Si", "share": 0.4, "nitrogen": 0.3}, "what": "one periodic stack of amorphous Si₁O₁.₂₂N₀.₅₂ and monolayer MoSe₂, with two interfaces", "formula": "Mo12H8N28O66Se24Si52", "method": "A stack is periodic, with one perfect trigonal prismatic sheet of 12 formula units between the two faces of a film of the insulator. The film was melted and quenched alone by the learned potential PET-MAD, with every mass set to 25 u, and four hydrogens on each face, which extra anions balance (two H₂O in an oxide). Restraints kept it within 21 Å, the anions apart, and each hydrogen on an anion near its face. That potential, with D3's dispersion, laid the sheet on the film and set the stack's height. Then r²SCAN+rVV10 relaxed its atoms for up to about eight steps at Γ, and r²SCAN at one other k-point lined up the sheet and the film's middle by the potentials at their atoms. The insulator's edges are medians over 6 cells of the glass alone, which PET-MAD quenched and r²SCAN relaxed. They are from PBE0 with 1/ε∞ of exact exchange, in one snapshot of PET-MAD's zero-point and 300 K vibrations. The sheet is cut from the 2H crystal, as r²SCAN+rVV10 relaxes that. Its edges are the free sheet's in HSE06, each moved as spin–orbit coupling moves r²SCAN's. The code is our DFT code, but for the crystal, the spin–orbit shifts and the glass's ε∞, which are VASP's.", "check_against_measurements": {"summary": "This method failed its check, against 20 barriers for holes by photoemission on MoS₂ and WS₂ of one or more layers. A change of insulator was 1.31 eV off (root mean square), where 0.5 was allowed and predicting no change gives 1.28. The values were 1.0 eV off, and the worst, one each of TiO₂ and ZnO, 2.5 eV. Three changes of channel on silica were 0.95 eV off, against 0.57. Six conduction edges by internal photoemission were from 0.4 eV too low to 1.4 eV too high. These figures are from before hydrogen was tethered to the anions in the melt. The channel's gap, which the barrier for electrons subtracts, is unchecked, as are the density, the permittivity and the bonds.", "properties": {}}, "caveats": ["The barriers rest on the dipoles of the film's faces, which the potential and the assumed amount of hydrogen set, and the standard errors leave that out. The potential feels no long-range field, and nothing keeps a film unpolarised. So a stack's barriers are for the film's middle, between faces whose own can differ by 2 eV. An insulator that is grown on a sheet may meet it quite differently, and its screening of the sheet's gap isn't included.", "A stack has a gap if r²SCAN gives it over 0.3 eV at its one k-point. The others are averaged in, and the mean is unsound if they are the majority.", "By our own rule, a cell is partly crystallised if its cations' strongest Bragg peak is over half a perfect crystal's. Glassy ones have 0.15 to 0.4 of it, and some lie between.", "The hybrid's gaps of these glasses can miss those of real films by about 2 eV either way. Silica's is 9.9 eV against a measured 8.9 (Afanas'ev and Stesmans, 2000).", "The quick quench leaves defects in some films, such as molecules of water, or silicon with under four anions."], "this_stack": {"electron_barrier_ev": 1.757, "hole_barrier_ev": 3.018, "r2scan_gap_at_one_k_point_ev": 1.834}, "mean_of_all_stacks": {"electron_barrier_ev": 2.348, "hole_barrier_ev": 2.429, "percent_with_a_gap": 68.75}, "partly_crystallised": false, "strongest_bragg_peak_of_the_cations": 0.256, "closest_pair_across_without_hydrogen": {"atoms": "Se–O", "angstrom": 3.1}, "hydrogens_on_no_anion": 0, "oxygens_with_two_or_more_hydrogens": 0, "silicons_with_under_four_anions": 2, "quench_ps": 14.1, "structure_from_learned_potential": {"lattice_angstrom": [[11.46, 0.0, 0.0], [-5.73, 9.924, 0.0], [0.0, 0.0, 27.631]], "sites_fractional": [["Mo", 0.1625, 0.6744, 0.0596], ["Se", 0.8285, 0.3396, 0.0004], ["Se", 0.8309, 0.3414, 0.1204], ["Mo", 0.3299, 0.0063, 0.0596], ["Se", 0.9954, 0.6729, 0.9996], ["Se", 0.9966, 0.6747, 0.1197], ["Mo", 0.1632, 0.1747, 0.0589], ["Se", 0.8283, 0.841, 0.0005], ["Se", 0.8299, 0.8401, 0.1202], ["Mo", 0.3298, 0.5067, 0.0596], ["Se", 0.9947, 0.1733, 0.9997], ["Se", 0.9973, 0.1737, 0.1194], ["Mo", 0.4957, 0.84, 0.0604], ["Se", 0.1625, 0.5069, 0.9999], ["Se", 0.1636, 0.5083, 0.1189], ["Mo", 0.4961, 0.3405, 0.06], ["Se", 0.1632, 0.0065, 0.9994], ["Se", 0.1629, 0.0082, 0.1174], ["Mo", 0.6627, 0.6736, 0.0604], ["Se", 0.3308, 0.3407, 0.9993], ["Se", 0.3284, 0.3399, 0.1195], ["Mo", 0.8292, 0.007, 0.0604], ["Se", 0.497, 0.6744, 0.0001], ["Se", 0.4951, 0.6725, 0.1199], ["Mo", 0.6633, 0.1739, 0.0611], ["Se", 0.3303, 0.8401, 0.9997], ["Se", 0.3284, 0.84, 0.1199], ["Mo", 0.83, 0.5073, 0.0602], ["Se", 0.4978, 0.1736, 0.0012], ["Se", 0.4949, 0.1738, 0.1197], ["Mo", 0.9954, 0.8394, 0.0593], ["Se", 0.6632, 0.5072, 0.0003], ["Se", 0.6627, 0.507, 0.1203], ["Mo", 0.9958, 0.3402, 0.06], ["Se", 0.6625, 0.008, 0.0009], ["Se", 0.6624, 0.0059, 0.1208], ["N", 0.3717, 0.2975, 0.3853], ["N", 0.8293, 0.7459, 0.6134], ["Si", 0.2558, 0.321, 0.4049], ["O", 0.4771, 0.5423, 0.4937], ["O", 0.5674, 0.1357, 0.6461], ["N", 0.9832, 0.6098, 0.6322], ["Si", 0.136, 0.1702, 0.6576], ["N", 0.5271, 0.157, 0.3477], ["O", 0.9822, 0.6986, 0.8292], ["O", 0.0601, 0.4202, 0.609], ["N", 0.6387, 0.5927, 0.4181], ["Si", 0.0806, 0.7134, 0.5851], ["O", 0.8287, 0.7383, 0.8923], ["Si", 0.4391, 0.6224, 0.2607], ["N", 0.0041, 0.0417, 0.636], ["Si", 0.4553, 0.829, 0.7556], ["Si", 0.5332, 0.1441, 0.8464], ["N", 0.7299, 0.8846, 0.5631], ["Si", 0.9921, 0.0618, 0.4312], ["O", 0.3621, 0.6817, 0.6416], ["O", 0.0037, 0.6288, 0.5361], ["Si", 0.0425, 0.8173, 0.2653], ["O", 0.0635, 0.9334, 0.3144], ["O", 0.8106, 0.7911, 0.8035], ["N", 0.771, 0.7486, 0.4866], ["Si", 0.6506, 0.2933, 0.6586], ["O", 0.6792, 0.0328, 0.3332], ["O", 0.4139, 0.0763, 0.7274], ["O", 0.7996, 0.4962, 0.7821], ["N", 0.0994, 0.8716, 0.5981], ["N", 0.8977, 0.0413, 0.4838], ["Si", 0.1838, 0.9267, 0.4299], ["N", 0.4035, 0.9163, 0.3167], ["O", 0.1381, 0.7541, 0.2784], ["O", 0.2914, 0.1295, 0.6295], ["O", 0.9891, 0.016, 0.7651], ["Si", 0.6004, 0.6648, 0.4651], ["Si", 0.5399, 0.0164, 0.3572], ["O", 0.0375, 0.5164, 0.7877], ["O", 0.6181, 0.7803, 0.6544], ["O", 0.6362, 0.7967, 0.3686], ["Si", 0.3719, 0.8118, 0.6121], ["O", 0.0667, 0.3393, 0.2235], ["Si", 0.1156, 0.0518, 0.8023], ["Si", 0.982, 0.8897, 0.6327], ["N", 0.173, 0.8443, 0.4834], ["O", 0.5569, 0.6156, 0.5831], ["Si", 0.4661, 0.0205, 0.6835], ["Si", 0.6812, 0.6787, 0.3652], ["O", 0.4283, 0.3594, 0.5618], ["O", 0.2669, 0.4655, 0.3994], ["O", 0.892, 0.4624, 0.8681], ["N", 0.857, 0.7588, 0.3791], ["O", 0.9096, 0.6341, 0.4519], ["N", 0.2493, 0.7614, 0.5683], ["O", 0.6272, 0.0806, 0.8611], ["O", 0.2922, 0.493, 0.5578], ["N", 0.5462, 0.942, 0.709], ["Si", 0.913, 0.1536, 0.528], ["Si", 0.2737, 0.5255, 0.3447], ["O", 0.3565, 0.7458, 0.428], ["Si", 0.3029, 0.889, 0.5236], ["N", 0.1331, 0.9608, 0.2327], ["O", 0.0671, 0.9702, 0.4303], ["O", 0.6857, 0.307, 0.716], ["N", 0.3164, 0.1177, 0.3098], ["Si", 0.388, 0.1674, 0.3688], ["Si", 0.9257, 0.9, 0.3456], ["O", 0.9991, 0.4378, 0.6978], ["Si", 0.2663, 0.9839, 0.6079], ["O", 0.4762, 0.5311, 0.6786], ["O", 0.4435, 0.6926, 0.7332], ["N", 0.5951, 0.7024, 0.2394], ["N", 0.8148, 0.8878, 0.3006], ["O", 0.1724, 0.2156, 0.7117], ["N", 0.6, 0.8159, 0.4708], ["Si", 0.1859, 0.3537, 0.2587], ["O", 0.1674, 0.3933, 0.3138], ["Si", 0.6912, 0.752, 0.6], ["Si", 0.9194, 0.7938, 0.8431], ["O", 0.333, 0.4671, 0.2383], ["O", 0.557, 0.4226, 0.7475], ["Si", 0.4322, 0.0723, 0.2949], ["Si", 0.0466, 0.672, 0.4805], ["O", 0.7564, 0.907, 0.7272], ["Si", 0.6453, 0.9542, 0.845], ["O", 0.672, 0.6121, 0.3135], ["Si", 0.1602, 0.373, 0.5849], ["Si", 0.9594, 0.4506, 0.6428], ["Si", 0.8349, 0.9305, 0.7783], ["O", 0.784, 0.0056, 0.8154], ["N", 0.2015, 0.2171, 0.809], ["N", 0.4868, 0.1007, 0.2374], ["O", 0.041, 0.9487, 0.8489], ["N", 0.7754, 0.1373, 0.5501], ["O", 0.3961, 0.0265, 0.8231], ["O", 0.3415, 0.6971, 0.2583], ["Si", 0.2789, 0.7562, 0.2988], ["Si", 0.7562, 0.8846, 0.5014], ["O", 0.994, 0.2614, 0.7638], ["Si", 0.4894, 0.8656, 0.4528], ["Si", 0.4373, 0.503, 0.5492], ["O", 0.9734, 0.8059, 0.6841], ["Si", 0.7463, 0.9428, 0.3446], ["O", 0.6416, 0.8725, 0.8933], ["O", 0.0641, 0.2633, 0.5423], ["O", 0.2113, 0.4426, 0.7504], ["N", 0.2237, 0.6425, 0.3474], ["Si", 0.3815, 0.2939, 0.6156], ["O", 0.1078, 0.5986, 0.4462], ["Si", 0.7304, 0.7306, 0.2704], ["O", 0.738, 0.5628, 0.6851], ["Si", 0.4622, 0.6627, 0.678], ["O", 0.5523, 0.9843, 0.4129], ["O", 0.5018, 0.2048, 0.8942], ["Si", 0.8749, 0.6635, 0.6568], ["O", 0.1625, 0.8082, 0.3915], ["O", 0.1153, 0.2199, 0.4313], ["N", 0.2346, 0.31, 0.6233], ["O", 0.4415, 0.9207, 0.498], ["Si", 0.0574, 0.4205, 0.7495], ["O", 0.3163, 0.8333, 0.7599], ["O", 0.3231, 0.0558, 0.4139], ["Si", 0.5735, 0.4708, 0.6916], ["O", 0.7965, 0.3573, 0.6321], ["Si", 0.6602, 0.3704, 0.7647], ["Si", 0.1784, 0.0757, 0.2776], ["O", 0.1818, 0.972, 0.7734], ["O", 0.606, 0.2615, 0.8068], ["O", 0.1568, 0.1988, 0.2648], ["Si", 0.2099, 0.6962, 0.4035], ["O", 0.5239, 0.9084, 0.591], ["O", 0.8816, 0.7304, 0.2554], ["N", 0.5312, 0.3481, 0.649], ["Si", 0.6901, 0.003, 0.5851], ["O", 0.3402, 0.0249, 0.5549], ["Si", 0.3213, 0.9768, 0.7716], ["N", 0.9031, 0.0179, 0.378], ["O", 0.5254, 0.857, 0.8076], ["N", 0.3356, 0.9152, 0.6468], ["Si", 0.1512, 0.2765, 0.7641], ["O", 0.4207, 0.5862, 0.3203], ["Si", 0.8136, 0.6902, 0.4359], ["Si", 0.6792, 0.9347, 0.6855], ["O", 0.7466, 0.0374, 0.6417], ["Si", 0.9297, 0.5424, 0.8166], ["H", 0.0916, 0.4104, 0.2], ["H", 0.5131, 0.1882, 0.2203], ["H", 0.5346, 0.0548, 0.2232], ["H", 0.171, 0.974, 0.1989], ["H", 0.8572, 0.6971, 0.9164], ["H", 0.6895, 0.823, 0.8928], ["H", 0.439, 0.2364, 0.8892], ["H", 0.8827, 0.3743, 0.8683]]}, "structure_after_r2scan": {"lattice_angstrom": [[11.46, 0.0, 0.0], [-5.73, 9.924, 0.0], [0.0, 0.0, 27.631]], "sites_fractional": [["Mo", 0.0988, 0.688, 0.0621], ["Se", 0.7642, 0.3544, 0.0018], ["Se", 0.7649, 0.3538, 0.1224], ["Mo", 0.2636, 0.0206, 0.0622], ["Se", 0.9314, 0.6874, 0.0027], ["Se", 0.932, 0.688, 0.1224], ["Mo", 0.0978, 0.1881, 0.0614], ["Se", 0.7647, 0.8536, 0.0023], ["Se", 0.7649, 0.855, 0.1226], ["Mo", 0.2655, 0.5216, 0.0621], ["Se", 0.9308, 0.1876, 0.0013], ["Se", 0.9307, 0.1871, 0.1216], ["Mo", 0.4316, 0.8542, 0.0621], ["Se", 0.0987, 0.5214, 0.0019], ["Se", 0.0981, 0.5209, 0.122], ["Mo", 0.4315, 0.3557, 0.0623], ["Se", 0.0976, 0.0206, 0.0016], ["Se", 0.0968, 0.0227, 0.122], ["Mo", 0.5982, 0.6878, 0.0627], ["Se", 0.2655, 0.3554, 0.0017], ["Se", 0.2639, 0.3539, 0.1219], ["Mo", 0.7646, 0.0207, 0.0617], ["Se", 0.4324, 0.688, 0.002], ["Se", 0.4317, 0.6878, 0.1227], ["Mo", 0.5983, 0.1878, 0.062], ["Se", 0.2651, 0.8549, 0.0018], ["Se", 0.2647, 0.8538, 0.1222], ["Mo", 0.7642, 0.5203, 0.0625], ["Se", 0.4304, 0.1881, 0.0027], ["Se", 0.4311, 0.1886, 0.1219], ["Mo", 0.9313, 0.8548, 0.0623], ["Se", 0.5983, 0.5215, 0.0022], ["Se", 0.5981, 0.5213, 0.1229], ["Mo", 0.9309, 0.3541, 0.0618], ["Se", 0.5977, 0.0211, 0.0016], ["Se", 0.5988, 0.0208, 0.122], ["N", 0.3949, 0.301, 0.3888], ["N", 0.8438, 0.7424, 0.612], ["Si", 0.2755, 0.3221, 0.4064], ["O", 0.4906, 0.537, 0.4919], ["O", 0.582, 0.1311, 0.6469], ["N", 0.9961, 0.6048, 0.6308], ["Si", 0.155, 0.1639, 0.6564], ["N", 0.54, 0.1534, 0.3479], ["O", 0.9934, 0.6867, 0.8317], ["O", 0.0757, 0.4179, 0.6085], ["N", 0.6545, 0.593, 0.4162], ["Si", 0.0956, 0.7103, 0.5843], ["O", 0.8324, 0.7353, 0.8895], ["Si", 0.455, 0.621, 0.2603], ["N", 0.019, 0.0385, 0.6352], ["Si", 0.475, 0.8232, 0.7551], ["Si", 0.5583, 0.1424, 0.8464], ["N", 0.7449, 0.8825, 0.5619], ["Si", 0.0075, 0.0608, 0.4299], ["O", 0.3778, 0.6793, 0.6403], ["O", 0.0191, 0.6264, 0.5352], ["Si", 0.0626, 0.8178, 0.2631], ["O", 0.0781, 0.9326, 0.3121], ["O", 0.8274, 0.7756, 0.7983], ["N", 0.7842, 0.7457, 0.4855], ["Si", 0.6649, 0.2882, 0.6598], ["O", 0.6943, 0.0326, 0.3317], ["O", 0.4305, 0.0691, 0.7289], ["O", 0.8117, 0.4921, 0.7818], ["N", 0.115, 0.8684, 0.5977], ["N", 0.9117, 0.0388, 0.4825], ["Si", 0.1994, 0.9261, 0.4296], ["N", 0.4162, 0.9135, 0.317], ["O", 0.1525, 0.7495, 0.2779], ["O", 0.3044, 0.1266, 0.6305], ["O", 0.0085, 0.0019, 0.7604], ["Si", 0.6141, 0.6615, 0.4636], ["Si", 0.555, 0.0141, 0.3562], ["O", 0.0446, 0.5014, 0.7891], ["O", 0.6331, 0.776, 0.6525], ["O", 0.6522, 0.797, 0.3668], ["Si", 0.3874, 0.8101, 0.6112], ["O", 0.0821, 0.3399, 0.2248], ["Si", 0.129, 0.0419, 0.8011], ["Si", 0.9962, 0.8866, 0.6317], ["N", 0.1873, 0.8435, 0.4832], ["O", 0.5722, 0.6121, 0.5809], ["Si", 0.481, 0.0148, 0.684], ["Si", 0.6967, 0.6783, 0.3631], ["O", 0.4433, 0.3554, 0.5609], ["O", 0.2862, 0.4664, 0.3998], ["O", 0.8909, 0.4442, 0.8675], ["N", 0.8724, 0.759, 0.3778], ["O", 0.9252, 0.6351, 0.451], ["N", 0.2651, 0.7604, 0.5675], ["O", 0.6659, 0.0906, 0.8506], ["O", 0.3072, 0.4892, 0.5566], ["N", 0.5626, 0.9358, 0.7081], ["Si", 0.9274, 0.151, 0.5273], ["Si", 0.2908, 0.5235, 0.3447], ["O", 0.3696, 0.7439, 0.4276], ["Si", 0.3185, 0.8887, 0.5231], ["N", 0.1666, 0.963, 0.233], ["O", 0.0816, 0.9682, 0.429], ["O", 0.694, 0.3004, 0.7176], ["N", 0.3281, 0.119, 0.3134], ["Si", 0.4056, 0.1688, 0.3709], ["Si", 0.9418, 0.9, 0.3441], ["O", 0.0172, 0.4381, 0.6976], ["Si", 0.2811, 0.9807, 0.6082], ["O", 0.4907, 0.5269, 0.6751], ["O", 0.4602, 0.6863, 0.7316], ["N", 0.6104, 0.7027, 0.2383], ["N", 0.8306, 0.8879, 0.2993], ["O", 0.1942, 0.2132, 0.7102], ["N", 0.6119, 0.812, 0.4703], ["Si", 0.2026, 0.3521, 0.2585], ["O", 0.1872, 0.3888, 0.3145], ["Si", 0.7064, 0.7485, 0.5976], ["Si", 0.9293, 0.7832, 0.8419], ["O", 0.35, 0.4653, 0.2387], ["O", 0.5699, 0.4237, 0.7463], ["Si", 0.4394, 0.0687, 0.2964], ["Si", 0.0615, 0.6715, 0.4796], ["O", 0.7727, 0.8987, 0.7248], ["Si", 0.6733, 0.9548, 0.8416], ["O", 0.692, 0.6143, 0.3113], ["Si", 0.1752, 0.3703, 0.5842], ["Si", 0.9749, 0.4476, 0.6428], ["Si", 0.8547, 0.9175, 0.7747], ["O", 0.8114, 0.994, 0.8138], ["N", 0.2088, 0.2065, 0.8077], ["N", 0.4746, 0.0922, 0.2373], ["O", 0.049, 0.9389, 0.8472], ["N", 0.7898, 0.1349, 0.5492], ["O", 0.4202, 0.0206, 0.8248], ["O", 0.3554, 0.6933, 0.2582], ["Si", 0.2935, 0.7528, 0.2984], ["Si", 0.7695, 0.8818, 0.5002], ["O", 0.0056, 0.2503, 0.7595], ["Si", 0.5031, 0.8636, 0.452], ["Si", 0.4522, 0.4988, 0.5475], ["O", 0.9873, 0.8017, 0.6828], ["Si", 0.7627, 0.9438, 0.3428], ["O", 0.6621, 0.8832, 0.893], ["O", 0.0788, 0.2609, 0.5416], ["O", 0.2236, 0.4355, 0.7515], ["N", 0.2377, 0.6388, 0.347], ["Si", 0.3974, 0.2921, 0.6151], ["O", 0.1215, 0.5969, 0.4455], ["Si", 0.7483, 0.7328, 0.2682], ["O", 0.7527, 0.5581, 0.6838], ["Si", 0.4779, 0.6593, 0.6761], ["O", 0.5683, 0.9814, 0.4119], ["O", 0.5386, 0.1858, 0.8999], ["Si", 0.8888, 0.6596, 0.6554], ["O", 0.1779, 0.8076, 0.3911], ["O", 0.1316, 0.2185, 0.4303], ["N", 0.2492, 0.3053, 0.6217], ["O", 0.4567, 0.9219, 0.4969], ["Si", 0.0693, 0.4119, 0.7493], ["O", 0.3362, 0.8266, 0.7613], ["O", 0.3401, 0.0554, 0.4155], ["Si", 0.5883, 0.4682, 0.6902], ["O", 0.8118, 0.3508, 0.6342], ["Si", 0.6693, 0.3687, 0.7654], ["Si", 0.1966, 0.0762, 0.2775], ["O", 0.2022, 0.9633, 0.7766], ["O", 0.6061, 0.266, 0.8092], ["O", 0.1721, 0.1963, 0.2627], ["Si", 0.2237, 0.6941, 0.4026], ["O", 0.539, 0.9063, 0.5902], ["O", 0.9016, 0.7359, 0.2526], ["N", 0.5464, 0.3437, 0.6483], ["Si", 0.7052, 0.0009, 0.5843], ["O", 0.356, 0.0239, 0.5553], ["Si", 0.3421, 0.9702, 0.774], ["N", 0.9199, 0.0186, 0.3763], ["O", 0.552, 0.8525, 0.8056], ["N", 0.3509, 0.9119, 0.6467], ["Si", 0.164, 0.2684, 0.7624], ["O", 0.4381, 0.5867, 0.3202], ["Si", 0.8286, 0.69, 0.4343], ["Si", 0.6959, 0.93, 0.684], ["O", 0.7627, 0.0339, 0.6407], ["Si", 0.9379, 0.5304, 0.8176], ["H", 0.0971, 0.419, 0.2074], ["H", 0.477, 0.1682, 0.218], ["H", 0.4928, 0.0299, 0.2169], ["H", 0.224, 0.9754, 0.2034], ["H", 0.8647, 0.7134, 0.9184], ["H", 0.7036, 0.8277, 0.8957], ["H", 0.4905, 0.2342, 0.9018], ["H", 0.8986, 0.3648, 0.8704]]}, "definitions": "The barrier for holes is the channel's valence edge less the insulator's, and that for electrons is the insulator's conduction edge less the channel's. By our own rule, the glass's valence edge passes over one filled level for every 20 anions, which in oxides usually puts it 0.2 to 0.7 eV under the highest, and with nitrogen can put it further. Its conduction edge passes over up to as many empty levels that are spread over fewer than ten atoms.", "run_times": ["r²SCAN and HSE06 on the channel in our DFT code, 2 runs (3 to 12 atoms): 10 to 58 s each on 16 vCPUs (AMD EPYC).", "melt, quench and vibrations of the glass with PET-MAD, 6 runs (118 atoms): 2,823 to 2,901 s each on 4 vCPUs (AMD EPYC).", "r²SCAN relaxation of the glass in our DFT code, 6 runs (118 atoms): 81 to 374 s each on 16 vCPUs (AMD EPYC, Intel Xeon).", "levels of the glass in our DFT code, once with HSE06 and twice with dielectric-dependent PBE0, 6 runs (118 atoms): 159 to 203 s each on 16 vCPUs (AMD EPYC).", "melt and quench of the film with PET-MAD, 16 runs (154 atoms): 1,053 to 3,859 s each on 4 vCPUs (AMD EPYC, Intel Xeon).", "relaxation of the sheet on the film with PET-MAD and D3, 16 runs (190 atoms): 431 to 784 s each on 4 vCPUs (AMD EPYC, Intel Xeon).", "r²SCAN+rVV10 relaxation of the stack in our DFT code, 16 runs (190 atoms): 70 to 214 s each on 16 vCPUs (AMD EPYC, Intel Xeon)."]}